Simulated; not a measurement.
{"formula": "MnCr2V3(PO4)6", "space_group": "P1", "property": "effective masses", "method": {"name": "r²SCAN+U without spin–orbit coupling or phonons, as the bare bands' conductivity masses, averaged over each edge's carriers at 300 K", "program": "The DFT code and BoltzTraP2 26.3.1"}, "notes": ["A carrier's mass is the harmonic mean over directions.", "The distance to the next band is the least at one k-point, among the states within 0.1 eV of the edge.", "The moments are held in their order, which a real crystal may have lost at 300 K. Another order, even of nearly the same energy, can halve or double a heavy mass.", "Values are capped at 50 mₑ. A heavier mass is only rough, and the interpolation's noise can make it far too light.", "These masses can depend strongly on the U, and with the same U two codes differed by a quarter in one of our tests. Real carriers in such a crystal may hop as small polarons, which are left out.", "The remaining notes are on the crystal's structure and ground state.", "In our tests on oxides, the gap in r²SCAN with a U missed measured ones by 0.5 eV on average, and was about as often too wide as too narrow.", "r²SCAN+U can choose the wrong magnetic order, or give one to a crystal that really has none.", "With a U, an order of the d orbitals can distort a crystal far more than it really does."], "caution": "Some of these results are doubtful; see the notes after them.", "values": {"electron_mass_mₑ": "over 50", "electron_masses_by_direction_mₑ": {"at 2° from [1−10]": "over 50", "at 21° from the normal to the ab plane": "over 50", "along [111]": "over 50"}, "electron_density_of_states_mass_mₑ": 21, "effective_density_of_conduction_states_at_300_K_per_cm3": 2.4e+21, "distance_to_the_next_conduction_band_of_its_spin_eV": 0.01, "hole_mass_mₑ": 38, "hole_masses_by_direction_mₑ": {"at 7° from [011]": 27, "at 9° from the normal to the bc plane": 38, "at 7° from [01−1]": "over 50"}, "hole_density_of_states_mass_mₑ": 15, "effective_density_of_valence_states_at_300_K_per_cm3": 1.5e+21, "distance_to_the_next_valence_band_of_its_spin_eV": 0.0}, "structure": {"cell": {"a": 8.283, "b": 8.286, "c": 8.292, "alpha": 62.56, "beta": 62.38, "gamma": 62.4}, "sites": [["Mn", "1a", 0, 0, 0], ["Cr", "1a", 0.1482, 0.1469, 0.1483], ["Cr", "1a", 0.6474, 0.6439, 0.6484], ["V", "1a", 0.289, 0.2908, 0.2889], ["V", "1a", 0.5018, 0.4995, 0.5042], ["V", "1a", 0.7902, 0.7883, 0.7953], ["P", "1a", 0.101, 0.6937, 0.4006], ["P", "1a", 0.2004, 0.5954, 0.8989], ["P", "1a", 0.4005, 0.0994, 0.6957], ["P", "1a", 0.5979, 0.897, 0.2041], ["P", "1a", 0.6934, 0.3972, 0.1018], ["P", "1a", 0.9001, 0.2003, 0.5985], ["O", "1a", 0.0404, 0.6447, 0.8273], ["O", "1a", 0.0519, 0.2143, 0.3924], ["O", "1a", 0.0984, 0.8937, 0.2547], ["O", "1a", 0.1434, 0.5395, 0.3248], ["O", "1a", 0.1806, 0.7415, 0.9692], ["O", "1a", 0.2128, 0.3907, 0.0489], ["O", "1a", 0.2538, 0.0967, 0.8964], ["O", "1a", 0.2578, 0.6347, 0.4864], ["O", "1a", 0.3302, 0.139, 0.5404], ["O", "1a", 0.3933, 0.0491, 0.2137], ["O", "1a", 0.4054, 0.5711, 0.7397], ["O", "1a", 0.4862, 0.2564, 0.6384], ["O", "1a", 0.539, 0.3233, 0.1411], ["O", "1a", 0.5556, 0.8951, 0.713], ["O", "1a", 0.5718, 0.7373, 0.4076], ["O", "1a", 0.6335, 0.4836, 0.2583], ["O", "1a", 0.6507, 0.8239, 0.0436], ["O", "1a", 0.708, 0.5503, 0.8985], ["O", "1a", 0.7399, 0.4051, 0.5723], ["O", "1a", 0.7438, 0.9656, 0.1873], ["O", "1a", 0.8304, 0.0399, 0.6489], ["O", "1a", 0.8942, 0.2509, 0.0999], ["O", "1a", 0.8978, 0.7065, 0.5557], ["O", "1a", 0.9697, 0.1852, 0.7428]], "relaxed_in": "r²SCAN+U (U = 1.7 eV on Mn, 1 eV on Cr and 1 eV on V)", "starting_structure": "a calculated one from the Materials Project"}, "ground_state": {"method": "r²SCAN+U", "program": "dft", "energy_above_hull_meV_per_atom": 72, "magnetic_order": "antiferromagnetic", "kind_of_order_is_decided_in_this_method": false}, "notes_on_the_results": {"notes": ["Electrons: 78 mₑ at 2° from [1−10], 270 at 21° from the normal to the ab plane and 6200 along [111], with a harmonic mean of 180. Their density-of-states mass, with all bands and valleys, is 20.7 mₑ. At the edge's own wavevector, the next band of its spin lies 0.05 eV higher. Among the states within 0.1 eV of the edge, that vertical distance falls to about 0.01 eV.", "Holes: 27.0 mₑ at 7° from [011], 37.9 at 9° from the normal to the bc plane and 64 at 7° from [01−1], with a harmonic mean of 37.9. Their density-of-states mass, with all bands and valleys, is 15.4 mₑ. At the edge's own wavevector, the next band of its spin lies 0.07 eV lower. Among the states within 0.1 eV of the edge, that vertical distance falls to zero.", "The gap of these bands, 0.62 eV, is well under HSE06's, 1.60, but HSE06 can overstate the gaps of such compounds, so either may be the nearer.", "The magnetic cell is twice as large as the crystal's primitive cell. That folds the bands, so the next band can be the same one, brought from another wavevector.", "A check of the slopes at some points suggests that the interpolation makes the holes about 12% too heavy.", "The remaining notes are on the crystal's structure and ground state.", "The crystal's structure is within 0.1 Å of space group R3.", "The crystal's relaxation began in space group R3 with 36 atoms in the primitive cell, and didn't keep that symmetry.", "The magnetic order is undecided, since the lowest states are too close to rank with confidence."], "on_the_method": {"known_error": "We have no test on magnets or on bands as narrow as its electrons' and holes', whose masses depend strongly on the functional and the U, and whose real carriers often hop as small polarons."}}, "run_times": {"this_property": ["r²SCAN+U single point with band energies, 7 runs (72 atoms, 72 k-points, spin-polarised): from 4.5 min (bands at 2 k-points) to 13 min (bands at 160 k-points) on 16 vCPUs (AMD EPYC), summing to 70 min.", "BoltzTraP2, band interpolation and Boltzmann transport (72 atoms, 20 bands, 86 irreducible k-points): 4 s on 4 vCPUs (AMD EPYC).", "Together these used 19 vCPU-hours."]}}